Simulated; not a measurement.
{"formula": "Ti4FeIr3", "space_group": "I4/mmm", "property": "orbital make-up of the electronic states", "method": {"name": "r²SCAN, with Löwdin's projections of the states", "program": "our DFT code", "known_error": "In our tests on 61 crystals, our DFT code and VASP agreed within 0.05 eV on a centre and 1 point on a share nine times in ten, but another choice of orbitals often changes a share by 10 to 60% of itself, and typically moves a centre by 0.1 eV, or by 0.3 for an early metal's d and 0.7 for a metal's p."}, "notes": ["Our DFT code projects the states on free atoms' orbitals, made orthogonal by Löwdin's method, and our own script averages over energy, so counts and shares are approximate.", "A shell's centre is the mean energy of the middle 80% of its filled states, over all its element's atoms, and its marks are the means around their 10% and 90% points. Its count includes its share of the bonds, so a formally empty shell has one too.", "Energies are from the Fermi level, and states are counted down to −12 eV, or −17 for Ti 3d. A shell may have gaps between its marks, so its centre is a mean and needn't be a level. Weight in a distant band can pull a mark far out, and the centre too.", "Densities of states are of both spins, and are converged to about 5%, except beside narrow peaks and in dips. Those at the Fermi level are averaged over about 0.1 eV, so beside a steep edge they take in its tail.", "The rest of the states lies in shells that aren't named, such as most elements' outer s, or in no orbital, as between the atoms. Most metals' empty p shells aren't projected on, so their neighbours' counts and shares take in part of that weight.", "These states are calculated without spin–orbit coupling, which would split Ir 5d.", "The remaining notes are on the crystal's structure and ground state.", "r²SCAN puts the magnetic metals Cr, Fe and Co too low in energy beside many of their compounds, so one that has been made can seem unstable, most of all where that element is among its competing phases.", "r²SCAN can give a metal moments that are too large, or that the real one lacks, and can choose the wrong order."], "caution": "The crystal's structure or ground state is in some doubt; see the notes after the results.", "values": {"filled_shells": {"Ti 3d": {"electrons_per_atom": 2.9, "centre_eV": -2.9, "lower_mark_eV": -5.4, "upper_mark_eV": -0.6}, "Fe 3d": {"electrons_per_atom": 6.8, "centre_eV": -2.16, "lower_mark_eV": -4.1, "upper_mark_eV": -0.8}, "Ir 5d": {"electrons_per_atom": 8.0, "centre_eV": -4.04, "lower_mark_eV": -5.5, "upper_mark_eV": -2.3}}, "states_at_the_fermi_level_per_eV_per_atom": 0.49, "mean_states_per_eV_per_atom_in_ranges_from_the_fermi_level": {"−1.5 to 0 eV": 0.62, "−0.3 to 0 eV": 0.53, "0 to 0.3 eV": 0.72, "0 to 1.5 eV": 1.53}, "shares_at_the_fermi_level_percent": {"Ti 3d": 52, "Ir 5d": 28, "Fe 3d": 6, "the rest": 13}, "states_at_the_fermi_level_per_eV_per_atom_of_its_element": {"Ti 3d": 0.52, "Fe 3d": 0.25, "Ir 5d": 0.37}}, "structure": {"cell": {"a": 4.352, "c": 12.334}, "sites": [["Ti", "8g", 0, 0.5, 0.1218], ["Fe", "2a", 0, 0, 0], ["Ir", "2b", 0, 0, 0.5], ["Ir", "4e", 0, 0, 0.2491]], "relaxed_in": "r²SCAN", "starting_structure": "a calculated one from the Alexandria database"}, "ground_state": {"method": "r²SCAN", "program": "our DFT code", "energy_above_hull_meV_per_atom": 22, "magnetic_order": "antiferromagnetic", "kind_of_order_is_decided_in_this_method": false}, "notes_on_the_results": {"notes": ["Within 1.5 eV of the Fermi level the density of states, per eV and atom and averaged over about 0.1 eV, is highest (2.01) at +0.80 eV. Within 1.5 eV of the Fermi level it is lowest (0.46) at −0.40 eV.", "The remaining notes are on the crystal's structure and ground state.", "The magnetic order is undecided, since the lowest states are too close to rank with confidence.", "In its magnetic order, a distortion strains the crystal by up to 1.7%, which is averaged out in the structure that is given."]}, "run_times": {"this_property": ["Our DFT code, r²SCAN single point with density of states (32 atoms, 120 k-points, 660-point k-mesh for the density of states, spin-polarised): 5.3 min on 16 vCPUs (AMD EPYC)."]}}